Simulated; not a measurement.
{"step": "a step that breaks Si97–Si98 and O256–H258 and forms Si97–H258, which the search gave in place of Si• + H₂O → Si–OH + H", "site": "a dangling bond on Si, backed by three Si", "place": "0.9 Å into the Si from interface 1, the upper (001) face of Si under Al₂O₃", "stack": "Al₂O₃ on Si(001)", "model": "The clean cell has 255 atoms and is 10.9 × 10.9 Å in the plane. It repeats 17 Å of Si and 15 Å of amorphous Al₂O₃, with no vacuum. The cell is a periodic stack of 17 Å of Si(001), at its own r²SCAN lattice in the plane, and 15 Å of amorphous Al₂O₃, of about 3.2 g/cm³. The channel's two faces have 24 Si–O and 4 Si–H bonds, and 2 Si–Si between their own atoms. The film has just enough oxygen to close every shell. The learned potentials NEP89 and PET-MAD melted the film and cooled it over about 110 ps, with restraints that kept the faces' chosen bonds, the layers and a small dipole, and kept it from crystallising. It was chosen from several such quenches for a clean gap and a weak field in the channel, in r²SCAN. r²SCAN made and undid 12 defects in it, to let it settle, and relaxed its atoms and its period. A real interface has many local structures, and this is only one model. The disorder of so small a cell leaves a built-in field of about 0.7 V/nm in the film, in HSE06, which shifts its levels with depth.", "method": "Plane-wave PAW DFT in our DFT code, with waves that fade out about a cutoff of 510 eV and end at 561, the one k-point (¼, ¼, ¼) and 0.01 eV of Gaussian smearing. A model of springs sketched routes for this step, with its possible partners and the sides from which they meet. PET-MAD and another learned potential followed those, and proposed 8 routes. The meta-GGA r²SCAN took a single point at each one's top, and relaxed the ends of each, with all atoms free in a fixed lattice. It ran a climbing-image nudged elastic band of five inner images on 4 of them, and the one with about the lowest top is given, with a preference for the named bonds and for low ends. The screened hybrid HSE06 then relaxed that route's ends and band again. The values in the double range-separated hybrid HISS and the long-range corrected hybrid LC-ωPBE are single points on HSE06's structures. The values in r²SCAN+rVV10 and the GGA RPBE are single points on r²SCAN's structures. The periodic images of each stage's fitted dipole are removed by this study's own model of layered dielectrics. Every functional's start, top and end were solved with a search for lower electronic states. This is one step at one site of one model, and another mechanism can be lower. The energies have no vibrations, tunnelling or temperature.", "known_errors": "Against 10 measured activation energies of H₂'s reaction with dangling bonds and of the H's loss, with zero-point terms, HSE06 was 0.35 eV off on average (16% of their size). That missed our marks, but beat predicting no change between like cases. The others' mean misses were: HISS 0.36 eV (17%), r²SCAN 0.39 eV (18%). At the Si and Ge of a channel, its barriers counted from H₂ in the gas were on average 0.33 eV too low (21%), and its energies to free an H atom 0.48 eV too high (18%). Some of the measured barriers count from H₂ dissolved in the oxide, which could move that first error by 0.1 eV (6%) either way. Those are all in Si, SiGe, SiC or SiO₂, and no other material's, passivant's or step's energy was checked. In 162 cases drawn at random, a wider search from another seed found a top over 0.1 eV lower in r²SCAN for 11, by up to 1.05 eV (65% of its barrier). In 124 cases, VASP's r²SCAN barrier on the same structures differed by 0.01 eV on average (0.9%). A site alone was relaxed once from the clean stack's structure, with no search for lower forms. ", "notes": ["The path was begun for the named step, so a more direct one between these ends can be much lower.", "In HSE06 and r²SCAN the step between the relaxed ends differs from its name, as Si97–Si98 also breaks and Si97–O256 is bonded at both ends.", "In HSE06 and r²SCAN the molecule has already come apart at the start, which lacks O256–H257.", "In HSE06 and r²SCAN the H that is given off ends bonded to Si97, and not as a free atom.", "In HSE06, HISS, LC-ωPBE, r²SCAN, r²SCAN+rVV10 and RPBE the start has an electron in the stack's own bands, or on atoms further from the site. Its energy then may depend on this thin cell, so no barrier or reaction energy uses it."], "conventions": "The reaction energy is the end's less the start's. Each is this route's own local minimum, with the reactants or the products side by side, and their lowest form can lie well under it. Atoms keep their numbers in the clean stack, but for added ones and the site's own H, which follow those, and z runs across the layers. Each near atom is given in one periodic image, so a bond may cross the cell's edge. An IAO charge is an atom's charge in our DFT code's intrinsic atomic orbitals.", "bonds_in_HSE06": {"broken": ["Si97–Si98", "O256–H258"], "formed": ["Si97–H258"]}, "reverse_barrier_eV": {"HSE06": 1.81, "HISS": 2.15, "LC-ωPBE": 2.29, "r²SCAN": 1.93, "r²SCAN+rVV10": 1.96, "RPBE": 1.59}, "eV over the neutral dangling bond alone and H₂O in the gas": {"top": {"HSE06": 0.29, "HISS": 0.32, "LC-ωPBE": 0.48, "r²SCAN": 0.1, "r²SCAN+rVV10": -0.08, "RPBE": 0.91}, "end": {"HSE06": -1.51, "HISS": -1.84, "LC-ωPBE": -1.81, "r²SCAN": -1.83, "r²SCAN+rVV10": -2.04, "RPBE": -0.68}}, "paths": {"HSE06": {"distance_along_it_angstrom": [0.0, 1.47, 3.05, 4.45, 5.89, 7.19, 8.88], "uncorrected_energy_eV": [0.0, 0.15, 1.43, 0.87, 0.98, 0.16, -0.38], "lengths_angstrom": {"Si97–Si98": [2.36, 2.35, 2.34, 2.36, 2.67, 3.64, 4.18], "Si97–H258": [2.37, 2.29, 1.91, 2.33, 1.59, 1.5, 1.48], "O256–H258": [0.98, 0.96, 1.36, 2.29, 2.45, 2.58, 2.6]}}, "r²SCAN": {"distance_along_it_angstrom": [0.0, 1.49, 3.03, 4.67, 6.29, 6.35, 8.54], "uncorrected_energy_eV": [0.0, 0.16, 1.33, 0.83, 0.16, 0.19, -0.6], "lengths_angstrom": {"Si97–Si98": [2.37, 2.35, 2.35, 2.37, 3.39, 3.35, 4.2], "Si97–H258": [2.37, 2.29, 1.91, 2.12, 1.49, 1.49, 1.49], "O256–H258": [0.98, 0.97, 1.36, 2.42, 2.53, 2.52, 2.6]}}}, "hydrogen's_vibrations_in_r²SCAN": {"moving_atoms_with_all_others_held": ["H258"], "harmonic_modes_per_cm": {"start": [650, 1101, 3229], "top": ["1177i", 691, 1096], "end": [643, 755, 2176]}, "zero_point_energy_to_add_eV": {"barrier": {"H": -0.198, "D": -0.14}, "reverse_barrier": {"H": -0.111, "D": -0.078}, "reaction_energy": {"H": -0.087, "D": -0.062}}}, "rates": {"about": "Estimates as (kT/h) exp(−barrier/kT), with any zero-point term above, and with no entropy or tunnelling. They are for atoms that already lie as at that end, so the supply of a reactant isn't in them. A barrier under 0.15 eV has none, nor has a path with no top between its ends, or an end that is held or that lies over a dip. The isotope ratio is from the harmonic partition functions of the modes above. An error of 0.1 eV is a factor of 18 at 125 °C, and of 6 at 400 °C.", "reverse at 125 °C": {"log10_per_second": {"HSE06": -8.6, "HISS": -12.9, "LC-ωPBE": -14.7, "r²SCAN": -10.1, "r²SCAN+rVV10": -10.5, "RPBE": -5.8}, "spread_in_decades": 8.9, "rate_over_that_with_D_for_every_moving_H": 2.7}, "reverse at 400 °C": {"log10_per_second": {"HSE06": 0.4, "HISS": -2.1, "LC-ωPBE": -3.2, "r²SCAN": -0.5, "r²SCAN+rVV10": -0.7, "RPBE": 2.1}, "spread_in_decades": 5.3, "rate_over_that_with_D_for_every_moving_H": 1.9}}, "electrons_in_HSE06": {"gap of Si, eV": 1.13, "start": {"iao_charges": {"O256": -0.76, "H257": 0.38, "H258": 0.4, "Si97": 0.38}, "hirshfeld_spins": {"Si97": 0.08, "Si98": 0.05, "Si91": 0.04, "Si82": 0.04}}, "top": {"iao_charges": {"O256": -0.86, "H257": 0.38, "H258": 0.17, "Si97": 0.44}, "hirshfeld_spins": {"Si97": 0.19, "Si100": 0.08, "Si91": 0.08, "H258": 0.07}, "localised orbitals over the valence edge of Si": [{"eV": 0.8, "spin": "up", "filling": 1.0, "largest_shares": {"Si97": 0.17, "H258": 0.08, "Si100": 0.08, "Si91": 0.06}}]}, "end": {"iao_charges": {"O256": -0.95, "H257": 0.38, "H258": -0.13, "Si97": 0.69}, "hirshfeld_spins": {"Si98": 0.51}}}, "ends_in_HSE06": {"start": [{"atom": "O256", "bonds_angstrom": {"H258": 0.979, "Si97": 1.72, "Al127": 1.914}, "bond_angles_degrees": [112.9, 118.6, 120.3]}, {"atom": "H257", "bonds_angstrom": {"O216": 0.981}}, {"atom": "H258", "bonds_angstrom": {"O256": 0.979}}, {"atom": "Si97", "bonds_angstrom": {"O256": 1.72, "Si94": 2.299, "Si91": 2.306, "Si98": 2.362}, "bond_angles_degrees": [97.5, 103.5, 107.5, 108.1, 110.4, 126.2]}], "end": [{"atom": "O256", "bonds_angstrom": {"Si97": 1.616, "Al127": 1.734}, "bond_angles_degrees": [129.9]}, {"atom": "H257", "bonds_angstrom": {"O216": 0.971}}, {"atom": "H258", "bonds_angstrom": {"Si97": 1.485}}, {"atom": "Si97", "bonds_angstrom": {"H258": 1.485, "O256": 1.616, "Si91": 2.287, "Si94": 2.337}, "bond_angles_degrees": [94.9, 105.3, 110.0, 113.7, 114.1, 119.1]}]}, "near_atoms_in_HSE06_angstrom": {"start": {"H258": [-1.81, 1.36, 1.32], "O256": [-0.91, 1.25, 0.97], "Si91": [0.41, -0.38, -1.6], "Si97": [-0.57, 1.49, -0.7], "H257": [1.02, -0.52, 1.67], "Si100": [1.61, -1.95, -0.35], "O216": [0.54, -0.13, 2.43], "Al127": [0.44, 1.72, 2.25], "O111": [2.34, -1.3, 0.96], "O105": [0.51, -3.04, 0.23], "Si98": [1.09, 3.15, -0.44], "O109": [1.0, 3.21, 1.24], "Si94": [-2.47, 2.54, -1.47], "Al214": [-0.21, -1.39, 3.55], "O115": [-3.37, -1.29, 1.44], "O205": [-0.69, 2.92, 2.92], "Al137": [2.72, -1.89, 2.55], "O248": [1.2, -2.62, 3.12], "O230": [1.78, 1.84, 3.5], "Si104": [-3.94, -1.93, 0.07], "O245": [-3.1, 1.43, 2.64], "Al249": [-3.26, -0.47, 3.0], "Al169": [-2.13, 2.43, 3.76], "O235": [3.25, -0.68, 3.73]}, "top, those over 0.1 Å from the start": {"H258": [0.0, 0.0, 0.0], "O256": [-0.42, 1.05, 0.76], "Si97": [-0.49, 1.66, -0.79], "H257": [0.85, -0.55, 1.74], "O216": [0.54, -0.17, 2.58], "Si98": [1.15, 3.29, -0.45], "O205": [-0.72, 2.88, 2.8], "O245": [-3.18, 1.41, 2.72]}, "end, those over 0.1 Å from the start": {"H258": [-1.74, -0.01, 0.52], "O256": [0.37, 1.49, 0.4], "Si91": [0.37, -0.5, -1.73], "Si97": [-0.89, 0.83, -0.36], "H257": [0.79, -0.41, 1.66], "O216": [0.31, -0.02, 2.42], "Al127": [0.6, 1.85, 2.08], "Si98": [1.88, 3.95, -0.12], "O109": [1.24, 3.58, 1.35], "Si94": [-2.35, 2.38, -1.32], "Al214": [-0.28, -1.33, 3.55], "O115": [-3.48, -1.37, 1.51], "O205": [-0.71, 2.92, 2.65], "O248": [1.12, -2.53, 3.1], "Al169": [-2.08, 2.42, 3.65]}}, "other_routes_in_r²SCAN": ["Its top lies 0.00 eV over the given one's, and in it Si97–O256 doesn't change as named.", "Its top lies 1.29 eV over the given one's, and in it Si97–Si98 also breaks and Si97–O256 doesn't change as named.", "Its top lies 0.00 eV over the given one's, and in it Si97–O256 doesn't change as named."], "run_times": ["r²SCAN relaxation in our DFT code (255 atoms): 63 s on 16 vCPUs (AMD EPYC).", "r²SCAN single point with a search for lower states in our DFT code, 5 runs (254 to 257 atoms): 123 to 678 s each on 16 vCPUs (AMD EPYC, Intel Xeon).", "sketches of the reaction's routes from a model of springs: 3 s on 2 vCPUs (Intel Xeon).", "searches for saddles and their ends with a learned potential, and not DFT (257 atoms): 134 s on one shared H100.", "r²SCAN single point in our DFT code, 8 runs (257 atoms): 57 to 156 s each on 16 vCPUs (AMD EPYC, Intel Xeon, Intel Xeon 6975P-C).", "r²SCAN relaxation of a reaction's end in our DFT code, 18 runs (254 to 257 atoms): 95 to 1,832 s each on 16 vCPUs (AMD EPYC, AMD EPYC 9755, Intel Xeon, Intel Xeon 6975P-C).", "search of the reaction's routes with the learned potential PET-MAD (257 atoms): 1,635 s on 16 vCPUs (AMD EPYC).", "r²SCAN elastic band in our DFT code, 4 runs (257 atoms): 1,680 to 8,081 s each on 16 vCPUs (AMD EPYC, Intel Xeon).", "HSE06 relaxation in our DFT code (255 atoms): 289 s on 16 vCPUs (AMD EPYC).", "HSE06 single point with a search for lower states in our DFT code (255 atoms): 433 s on 32 vCPUs (AMD EPYC).", "HSE06 relaxation of a reaction's end in our DFT code, 2 runs (257 atoms): 21 s each on one H100.", "HSE06 elastic band in our DFT code (257 atoms): 261 s on one H100.", "HSE06 single point with a search for lower states in our DFT code, 3 runs (257 atoms): 36 to 41 s each on one H100.", "HSE06 relaxation of a reaction's end in our DFT code (254 atoms): 20 s on one H200.", "HSE06 single point with a search for lower states in our DFT code (254 atoms): 28 s on one H200.", "HISS single point with a search for lower states in our DFT code, 3 runs (257 atoms): 47 to 55 s each on one H100.", "HISS single point with a search for lower states in our DFT code (255 atoms): 512 s on 32 vCPUs (AMD EPYC).", "HISS single point with a search for lower states in our DFT code (254 atoms): 44 s on one H200.", "RPBE single point with a search for lower states in our DFT code, 5 runs (254 to 257 atoms): 109 to 241 s each on 16 vCPUs (AMD EPYC, Intel Xeon).", "r²SCAN+rVV10 single point with a search for lower states in our DFT code, 5 runs (254 to 257 atoms): 167 to 515 s each on 16 vCPUs (AMD EPYC, Intel Xeon).", "LC-ωPBE single point with a search for lower states in our DFT code, 3 runs (257 atoms): 73 to 95 s each on one H100.", "LC-ωPBE single point with a search for lower states in our DFT code, 2 runs (254 to 255 atoms): 66 to 74 s each on one H200.", "r²SCAN displacements of hydrogen in our DFT code, 3 runs (257 atoms): 298 to 422 s each on 16 vCPUs (AMD EPYC, Intel Xeon, Intel Xeon 6975P-C)."]}